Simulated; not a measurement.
{"film": "amorphous In–Ga oxide (In:Ga = 3:1)", "defect": "two H in an oxygen vacancy", "series": "Pairs of H in oxygen vacancies in amorphous In–Ga oxide (In:Ga = 3:1), from site to site", "method": "Plane-wave PAW DFT in our DFT code, at the one k-point (¼, ¼, ¼) and at the film's own fixed lattice. r²SCAN found the structures, with the middle of a smooth cutoff at 330 eV in the searches and then at 540 eV. HSE06, DD-PBE0 and HISS are single points at those structures, at 510 eV. DD-PBE0 has 1/ε∞ = 0.255 of exact exchange, by the film's calculated ε∞, and HISS is a double range-separated hybrid. An even number of electrons was relaxed without spin, and then tested for a lower magnetic state in r²SCAN, but in the hybrids only at saddles with a narrow gap. \"HSE06, relaxed\" is no single point, but has each structure converged again in HSE06. At each charge DFT relaxed starting structures about the site, and for a full shell that stayed there a learned potential proposed more. The lowest form at the site was taken, which needn't be the lowest in the cell. Where hops were searched, it then settled, step by step, into any lower minimum that it reaches with its electrons kept, either over less than 0.2 eV or, if that minimum is no hop away, by a way no higher than its lowest hop. Values are for the settled form unless they say otherwise. At charge 0 only forms with both H on metals were searched, and others may lie lower. At +2, which was searched less widely, the pair is H₂, or one H on metal with a hydroxyl near it. A formation energy has the Fermi level at the conduction edge, counts O from ½O₂ and H from ½H₂ at rest, and has Kumagai and Oba's correction for a charge's images. A level (q/q′) is the Fermi level at which those charges tie. Levels are counted from the same method's conduction edge in the perfect cell, with its atoms at rest, so a negative one is in the gap and a positive one in the band. That edge is at Γ, from a 2×2×2 mesh. Electrons that spread over more than a quarter of the atoms are the band's, and give no value. Atoms' shares and charges, lengths and harmonic wavenumbers are r²SCAN's. A free energy adds the ideal gas and three modes for each atom that comes or goes, and no other change in the film's vibrations or edges. To see whether the glass itself had relaxed, each full shell's form was undone, with any missing O put back in the best of up to 25 holes. A form one hop away wasn't, and may include such a gain. It's the end of one of the lowest few hops, and others may end lower. In, Ga and Zn count as bonded to O within 2.65, 2.35 and 2.5 Å, and to H within 2.45, 2.2 and 2.25. A bond to O is broken or made if it passes that by 0.15 Å on both sides. Coordinates are in Å from the O, the vacant site, the H or the middle of two H.", "film's_making": "The film is modelled by 8 cubic, periodic and stoichiometric cells of 180 atoms, with no surface and no hydrogen of their own. A learned potential cooled each from a melt, at 10 K/ps from 1,900 to 700 K, at no pressure. r²SCAN relaxed the cells to zero pressure, though a cube keeps a shear stress of about 1 GPa, and aged them: it put a vacancy (neutral, and +2) or a proton at each O, or a hydride beside each metal atom, relaxed, undid that and relaxed again, and kept any form that was over 0.04 eV lower with no O–O or metal–metal bond. A wider search can still find lower ones. A sputtered or ALD film isn't made so, and its structure may differ.", "known_errors": "At 34 sites r²SCAN's search was repeated with twice the effort and another seed. Of their 60 forms, 49 kept their energy within 0.05 eV. Seven came out lower, by up to 0.4 eV (about 30% of r²SCAN's gap), and four higher, by up to 0.75. Forms in five compositions were relaxed again in cells eight times as large, in r²SCAN at the lower cutoff and with no new search. Some bare vacancies then gave their electrons to the band, and fell by 0.4 to 1.5 eV (30% of r²SCAN's gap or more), so the small cell can hold forms that a film wouldn't. They were all three neutral ones whose filled level lay within 0.3 eV of the conduction edge, three of 13 from there to 0.7, and seven of nine at +1 within 0.6, but none of 13 deeper forms. With electrons kept at the defect, 39 levels moved by 0.05 eV (root mean square; 4% of that gap), and 81 formation energies by 0.06, but 20 others, in which more than five atoms move over 0.5 Å, by 0.18 (15%). At the same structures, 16 r²SCAN levels differed in VASP by 0.04 eV, and 40 formation energies by 0.07 (root mean squares; 3 and 5% of the gap). From each method's conduction edge, 29 levels lay on average 0.57 eV higher in r²SCAN than in the RPA with G₀W₀'s edge, and 0.40 higher in HSE06 (19 and 14% of G₀W₀'s gap). DD-PBE0's and HISS's differed from the RPA's by 2 and 5% of it (root mean squares), though their gaps are 17% wider.", "lab_check": "We found no measured thermodynamic level or formation energy of this defect in an amorphous film, so those and their trends with composition are unchecked. HSE06's gap of amorphous InGaZnO₄ is 21% under measured ones, and DD-PBE0's and HISS's are 8 to 9% over.", "cell": {"atoms": "In54 Ga18 O108", "side_Å": 13.26, "film's_density_g/cm³": 6.51}, "site": "cell 4, site 170 (In3), an O that was chosen at random, apart from its cell's others", "that_O_in_the_perfect_film": {"its_metals_(and_how_many_O_each_has)": "In at 2.06 Å (5 O), In at 2.07 Å (6 O), In at 2.10 Å (6 O)", "Bader_charge_e": -1.27, "electron's_potential_energy_over_the_mean_at_O_eV": 0.54, "atoms_within_3.5_Å_xyz": "O 0.00 0.00 0.00; In 1.39 -1.15 -1.00; In -1.02 -1.09 1.43; In -1.46 1.36 -0.65; O -2.74 0.11 0.61; O 2.62 -0.21 1.32; O 1.04 -2.77 0.23; O -2.07 -0.16 -2.15; O -0.55 0.56 2.89; O 0.04 2.56 -1.66; O 2.02 0.33 -2.37; O -0.98 2.97 0.93; O -1.96 -2.68 0.09; O 0.45 -2.07 2.72"}, "cell's_gap_eV": {"r²SCAN": 1.29, "HSE06": 2.25, "DD-PBE0": 2.99, "HISS": 3.19, "HSE06, relaxed": 2.3}, "calculated_static_permittivity_in_the_correction": 15.0, "charges": [{"charge": "+2", "starting_structures": "31", "hydrogen_is": "one H on metal and a hydroxyl", "hydrogen": [{"nearest_O_Å": 2.638, "its_metals": "In at 1.88 Å (5 O), In at 2.00 Å (5 O), In at 2.25 Å (5 O)", "other_H_Å": 4.156, "Bader_charge_e": -0.47}, {"nearest_O_Å": 0.979, "next_O_Å": 1.91, "between_those_O_Å": 2.58, "nearest_O's_metals": "In at 2.17 Å (6 O), Ga at 2.17 Å (6 O), In at 2.34 Å (5 O)", "other_H_Å": 4.156, "Bader_charge_e": 0.59}], "from_the_chosen_site_Å": 2.04, "film's_change": {"furthest_move": "O by 0.32 Å"}, "atoms_within_3.5_Å_xyz": "In 0.03 0.57 -0.28; O -0.09 -1.29 0.59; H -1.44 1.39 0.54; H 1.44 -1.39 -0.54; O 1.99 -0.62 -0.78; O 1.14 1.30 1.56; O -0.91 -0.64 -2.33; O 0.71 1.81 -1.77; In -1.56 -2.34 -0.27; In 2.83 -0.01 1.12; In -2.43 0.46 2.01; O -0.87 -0.51 3.13; O -3.19 -1.10 0.62; In 0.22 -2.33 2.53", "H's_wavenumbers_cm⁻¹": [3506, 1410, 994, 910, 852, 647], "formation_energy_eV": {"r²SCAN": 1.53, "HSE06": 1.65, "DD-PBE0": 2.3, "HISS": 2.68, "HSE06, relaxed": 1.68}, "of_which_the_images'_correction_in_r²SCAN_eV": 0.39, "to_add_for_a_free_energy_eV": {"for its O, against 0.2 bar of O₂": {"100 °C": -0.39}, "for its H, against 0.05 bar of H₂": {"100 °C": 0.75}, "note": "Those two gases can't be in equilibrium together. In H₂, water sets a far lower potential for O, which wasn't calculated."}}, {"charge": "+1", "starting_structures": "2, of which 2 gave electrons to the conduction band", "no_form": "r²SCAN found none here, and the hybrids weren't tried."}, {"charge": "0", "starting_structures": "39", "hydrogen_is": "two H on metals", "hydrogen": [{"nearest_O_Å": 2.317, "its_metals": "In at 1.83 Å (5 O), In at 1.98 Å (4 O)", "other_H_Å": 2.387, "Bader_charge_e": -0.45}, {"nearest_O_Å": 2.606, "its_metals": "In at 1.97 Å (6 O), In at 2.03 Å (5 O), In at 2.08 Å (4 O)", "other_H_Å": 2.387, "Bader_charge_e": -0.5}], "from_the_chosen_site_Å": 1.1, "film's_change": {"furthest_move": "O by 0.82 Å", "move_over_0.5_Å": "1 O and 1 In", "bonds_broken": "1 In–O and 1 Ga–O", "bonds_made": "2 In–O"}, "atoms_within_3.5_Å_xyz": "H 1.00 0.59 -0.27; H -1.00 -0.59 0.27; In 0.80 -1.37 -0.42; In -2.36 0.74 -0.43; O -0.85 1.85 -1.49; O 1.78 -0.93 1.62; O 1.08 -0.51 -2.31; In 2.40 1.09 0.80; In -1.82 -1.83 1.57; O -0.06 -3.02 0.47; O -1.79 2.27 1.12; O 1.04 2.50 1.64; In -0.24 3.30 0.01; O -1.39 -0.15 3.04; O -2.78 -0.86 -1.85; In -0.11 1.00 -3.31; In -0.62 1.89 2.86", "H's_wavenumbers_cm⁻¹": [1551, 1194, 1122, 1004, 708, 625], "formation_energy_eV": {"r²SCAN": 3.97, "HSE06": 3.82, "DD-PBE0": 3.83, "HISS": 4.1, "HSE06, relaxed": 3.8}, "to_add_for_a_free_energy_eV": {"for its O, against 0.2 bar of O₂": {"100 °C": -0.39}, "for its H, against 0.05 bar of H₂": {"100 °C": 0.62}, "note": "Those two gases can't be in equilibrium together. In H₂, water sets a far lower potential for O, which wasn't calculated."}}], "level_(+2/0)_from_the_conduction_edge_eV": {"r²SCAN": 1.22, "HSE06": 1.09, "DD-PBE0": 0.76, "HISS": 0.71, "HSE06, relaxed": 1.06}, "stable_charge_at_the_conduction_edge,_before_any_hop": {"r²SCAN": "+2", "HSE06": "+2", "DD-PBE0": "+2", "HISS": "+2", "HSE06, relaxed": "+2"}, "those_methods_agree_on_it": true, "formation_energy_of_this_site's_vacancy_with_no_H,_before_any_settling_elsewhere,_by_charge_eV": {"+2": {"r²SCAN": 2.5, "HSE06": 2.55, "DD-PBE0": 3.21, "HISS": 3.66, "HSE06, relaxed": 2.55}, "0": {"r²SCAN": 3.39, "HSE06": 3.2, "DD-PBE0": 3.24, "HISS": 3.74}}, "energy_of_filling_it_from_H₂,_for_each_H,_with_electrons_at_the_conduction_edge_eV": {"from charge 0 to 0": {"r²SCAN": 0.29, "HSE06": 0.31, "DD-PBE0": 0.29, "HISS": 0.18}, "from charge +2 to 0": {"r²SCAN": 0.73, "HSE06": 0.64, "DD-PBE0": 0.31, "HISS": 0.22, "HSE06, relaxed": 0.63}}, "note_on_the_runs": "A run of rough relaxations has up to four, with the time of all and the steps of the longest.", "run_times": ["rough r²SCAN relaxations of a search, in our DFT code, 23 runs (180 to 181 atoms): 63 to 615 s each on 8 vCPUs (AMD EPYC).", "relaxations with a learned potential, and not DFT, 2 runs (181 atoms): 8 to 11 s each on one shared H100.", "r²SCAN relaxation and single point, in our DFT code, 3 runs (180 to 181 atoms): 178 to 192 s each on 8 vCPUs (AMD EPYC).", "single points in HSE06, DD-PBE0, HISS, with the search for lower states, in our DFT code, 3 runs (180 to 181 atoms): 38 to 41 s each on one H200.", "HSE06 relaxation and single point, in our DFT code, 3 runs (180 to 181 atoms): 22 to 24 s each on one H200.", "r²SCAN force constants by finite differences, in our DFT code, 3 runs (180 to 181 atoms): 313 to 833 s each on 8 vCPUs (AMD EPYC).", "the molecule O₂ in each method, in our DFT code (2 atoms): 43 s on one H200.", "the molecule H₂ in each method, in our DFT code (2 atoms): 44 s on one H200.", "rough r²SCAN relaxations of a search, in our DFT code (180 atoms): 8 s on one H200.", "r²SCAN relaxation and single point, in our DFT code (180 atoms): 12 s on one H200.", "single points in r²SCAN, HSE06, DD-PBE0, HISS, with the search for lower states, in our DFT code (180 atoms): 150 s on one H200.", "single points in HSE06, with the search for lower states, in our DFT code (180 atoms): 41 s on one H200."]}